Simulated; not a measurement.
{"formula": "SrSn", "space_group": "Cmcm", "property": "relaxed structure and formation energy", "method": {"name": "r²SCAN", "program": "dft", "known_error": "On alloys and other crystals with few anions or none in our tests, it missed measured formation enthalpies by 0.05 eV per atom and volumes by 1.5% on average."}, "notes": ["A learned potential took the relaxation's first steps, and DFT finished it. No distortion of lower symmetry was looked for, except any that an order of spins or orbitals brings, so the crystal may be unstable against one.", "The values with spin–orbit coupling rest on a further run, with no atom moved. All the others leave it out.", "The hull is built from a list of measured and predicted phases of these elements, in the same method. Most of those were relaxed by a learned potential and then loosely by DFT, which in a few left the potential's cell as it was.", "The states at the Fermi level are averaged over about 0.1 eV.", "r²SCAN puts grey tin, the reference for Sn, about 0.1 eV per atom too far below white tin, the metal (against the real difference in Mehl et al., arXiv:2010.07168). So a metal's formation energy can be about 0.1 eV too high for each Sn atom, as our fit to measured intermetallics also finds, with a wide scatter. That changes its energy above the hull only where elemental Sn is a competing phase."], "structure": {"cell": {"a": 5.095, "b": 12.083, "c": 4.533}, "sites": [["Sr", "4c", 0, 0.135, 0.25], ["Sn", "4c", 0, 0.4212, 0.25]], "relaxed_in": "r²SCAN", "before_relaxation": {"source": "a measured one from the Crystallography Open Database", "space_group": "Cmcm", "cell": {"a": 5.064, "b": 12.04, "c": 4.494}, "sites": [["Sr", "4c", 0, 0.137, 0.25], ["Sn", "4c", 0, 0.423, 0.25]]}}, "values": {"formation_energy_eV_per_atom": -0.795, "energy_above_hull_meV_per_atom": 0, "cohesive_energy_eV_per_atom": 3.32, "band_gap_eV": 0.0, "states_at_fermi_level_per_eV_per_atom": 0.37, "unenhanced_sommerfeld_coefficient_mJ_per_K2_per_mol_of_atoms": 0.87, "density_g_per_cm3": 4.91, "volume_Å3_per_atom": 34.88, "magnetic_order": "none", "formation_energy_with_spin_orbit_eV_per_atom": -0.797, "band_gap_with_spin_orbit_eV": 0.0, "states_at_fermi_level_with_spin_orbit_per_eV_per_atom": 0.37, "dimensions_of_bonding": 3, "is_polar": false, "nearest_neighbours_Å": {"Sn–Sn": 2.96, "Sr–Sn": 3.46}, "neighbours": {"Sr": "7 Sn (1 at 3.46, 4 at 3.48 and 2 at 3.63 Å) and 2 Sr at 3.97 Å", "Sn": "2 Sn at 2.96 Å (100° apart) and 7 Sr (1 at 3.46, 4 at 3.48 and 2 at 3.63 Å)"}, "lowest_mixture_of_other_formulas": [{"formula": "Sr5Sn4", "space_group": "C2/m", "share_of_atoms": 0.75, "formation_energy_eV_per_atom": -0.757, "structure_is_from": "Alexandria"}, {"formula": "SrSn2", "space_group": "P6_3mc", "share_of_atoms": 0.25, "formation_energy_eV_per_atom": -0.604, "structure_is_by_analogy": true}], "energy_above_that_mixture_meV_per_atom": -77}, "measured": ["Measured at an unlisted temperature: a = 5.064 Å, b = 12.040 Å and c = 4.494 Å (Merlo and Fornasini, Journal of the Less-Common Metals 13, 603, 1967; COD 1541229). The relaxed volume is 1.9% larger. In the measured cell, the relaxed fractional coordinates put every atom within 0.03 Å of its measured place.", "The measured melting point is 1413 K (quoted by Wang, thesis, 2014).", "Measured: density 5.02 g/cm³ (CrB type, X-ray diffraction).", "Measured: volume 34.25 Å³/atom (diffraction).", "Measured: volume 33.92 Å³/atom (diffraction)."], "notes_on_the_results": {"notes": ["The formation energy is relative to fcc Sr (ferromagnetic in r²SCAN, unlike the real metal; the moments lower it by about 8 meV per atom) and grey Sn.", "Another structure of this formula, one built by analogy with a form of SrSi, in space group Pnma, lies 17 meV per atom above the crystal.", "The relaxed crystal is itself among the listed phases, one from the Materials Project, and the Materials Project or the COD lists a sample in its space group.", "No moments survive from a start with parallel spins."]}, "run_times": {"relaxation_and_ground_state": ["r²SCAN single point, 3 runs (4 atoms): from 2 s (216 k-points, light settings) to 11 s (75 k-points, spin-polarised) on 4 vCPUs, summing to 18 s.", "r²SCAN relaxation (4 atoms, 256 k-points, 4 steps): 25 s on 4 vCPUs (Intel Xeon).", "r²SCAN relaxation (4 atoms, 1,600 k-points, 6 steps): 30 s on 16 vCPUs (AMD EPYC).", "r²SCAN single point with band energies (4 atoms, 336 k-points, bands at 268 k-points): 11 s on 4 vCPUs (AMD EPYC).", "r²SCAN single point with density of states (4 atoms, 1,404 k-points): 5 s on 16 vCPUs (AMD EPYC).", "r²SCAN+SOC single point with density of states (4 atoms, 1,404 k-points): 34 s on 16 vCPUs (AMD EPYC).", "Together these used 22 vCPU-minutes."]}}